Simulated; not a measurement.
{"formula": "KCaHfSbO6", "space_group": "F-43m", "property": "Bader charges", "method": {"name": "r²SCAN, with Bader's analysis of the density", "program": "our DFT code", "known_error": "In our tests on over 100 crystals, our DFT code's and VASP's mean charges of an element differed by 0.01 e in the median, and by about 0.3 e at most, in perchlorates, where our DFT code's match a calculation with all the electrons."}, "notes": ["A Bader charge is not an oxidation state: in a salt it's usually smaller, and in an alloy it also counts how the atoms share the space.", "Our own script averages the atoms' charges, and gives any maximum of the density on a bond between two like atoms of a non-metal or metalloid to those atoms.", "The values leave out spin–orbit coupling.", "The remaining notes are on the crystal's structure and ground state.", "The gap in r²SCAN is typically 20 to 30% too narrow, by our tests."], "structure": {"cell": {"a": 8.041}, "sites": [["K", "4a", 0, 0, 0], ["Ca", "4b", 0.5, 0.5, 0.5], ["Hf", "4c", 0.25, 0.25, 0.25], ["Sb", "4d", 0.75, 0.75, 0.75], ["O", "24g", 0.5055, 0.25, 0.25]], "relaxed_in": "r²SCAN", "starting_structure": "a calculated one from the Alexandria database"}, "values": {"mean_charges_e": {"K": 0.83, "Ca": 1.67, "Hf": 2.72, "Sb": 3.15, "O": -1.39}, "mean_basin_volumes_Å3": {"K": 15.6, "Ca": 13.4, "Hf": 9.6, "Sb": 8.4, "O": 13.8}}, "ground_state": {"method": "r²SCAN", "program": "our DFT code", "energy_above_hull_meV_per_atom": 37, "magnetic_order": "none"}, "run_times": {"this_property": ["Our DFT code, r²SCAN single point with Bader charges (10 atoms, 7×7×7 k-mesh): 5 s on 4 vCPUs (AMD EPYC)."]}}